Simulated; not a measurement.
{"formula": "LiBa3N", "space_group": "P6_3/mmc", "property": "surface energy and work function", "of": {"face": "(1 0 -1 1)", "terminations": ["2 Ba, with N at 0.51 Å beneath it as cut", "Li, with Ba at 0.20 Å beneath it as cut"]}, "method": {"name": "r²SCAN+rVV10 on a slab", "program": "dft", "known_error": "In our r²SCAN tests on four faces of Fe and Ni, work functions were 0.25 to 1.0 eV too low, and Fe's mean surface energy matched measurement; other magnets' are untested."}, "notes": ["The slab was started in the crystal's magnetic order, and no other was tried at the face.", "The surface stress is rough: in our test on one face of a metal, it went from 0.8 to 1.9 N/m with the mesh and the thickness.", "The cut breaks 4.9 Li–Ba (4.12 Å) and 3.7 Ba–N (2.70 Å) bonds per nm², for the two new faces together.", "The slab's two sides differ, so its energy and stress are their means, and any pair of numbers is in the order of the terminations.", "The slab is bare and stoichiometric. A learned potential (PET-OMat) chose its cut and starting positions, from which r²SCAN+rVV10 relaxed it, with its middle held. A reconstruction may have been missed, and no other thickness was tried."], "caution": "Some of these results are doubtful; see the notes after them.", "structure": {"cell": {"a": 8.215, "c": 6.851}, "sites": [["Li", "2c", "1/3", "2/3", 0.25], ["Ba", "6h", 0.8531, 0.7062, 0.25], ["N", "2a", 0, 0, 0]], "relaxed_in": "r²SCAN+rVV10", "starting_structure": "a calculated one from the Materials Project", "slab": {"atoms": 30, "thickness_A": 14.8, "surface_cell": {"a": 8.22, "b": 10.7, "gamma": 67.4}}}, "values": {"mean_surface_energy_J_per_m2": 0.39, "work_function_eV": [2.41, 2.14], "mean_tensile_surface_stress_averaged_over_directions_N_per_m": 0.3, "outer_atoms_move_out_from_slab_middle_A": [{"Ba": -0.14}, {"Li": -0.23}]}, "ground_state": {"method": "r²SCAN+rVV10", "program": "dft", "energy_above_hull_meV_per_atom": 0, "magnetic_order": "ferromagnetic", "kind_of_order_is_decided_in_this_method": false}, "notes_on_the_results": {"notes": ["The atoms of so soft a crystal can stay where the learned potential left them, with forces under the limit, so the outer atoms' moves are unsure.", "Another cut of this face, which the learned potential puts about as low or lower, wasn't calculated to the end or failed a check.", "The remaining notes are on the crystal's structure and ground state.", "The magnetic order is undecided, since a rougher run with opposed spins, which are slight within the atomic spheres, ended near or below parallel spins and wasn't followed up. DFT often gives a metal weak moments that the real one lacks, so this one's may not be real."]}, "run_times": {"this_property": ["The learned potential PET-OMat, first guess at the structure, which DFT may not use (10 atoms): 8 s on 4 vCPUs (AMD EPYC).", "The learned potential PET-OMat, screening and relaxations of candidate slabs, 3 runs (at most 96 atoms): from 50 s (1 face) to 2.8 min (12 faces) on 16 vCPUs, summing to 5.3 min.", "r²SCAN+rVV10 relaxation in a fixed cell, 3 runs (spin-polarised, cell with vacuum): from 2.1 min (30 atoms, 18 k-points, 5 steps) to 11 min (30 atoms, 25 k-points, 7 steps) on 16 vCPUs (AMD EPYC), summing to 15 min.", "r²SCAN+rVV10 relaxation in a fixed cell (60 atoms, 12 k-points, spin-polarised, cell with vacuum, 13 steps): 29 min on 32 vCPUs (AMD EPYC).", "r²SCAN+rVV10 single point, 6 runs (spin-polarised): from 54 s (10 atoms, 512 k-points) to 10 min (30 atoms, 49 k-points, cell with vacuum) on 16 vCPUs (AMD EPYC), summing to 18 min.", "r²SCAN+rVV10 single point, with its SCF unconverged, 2 runs (60 atoms, 24 k-points, spin-polarised, cell with vacuum): 78 min to 2.6 h each on 32 vCPUs (AMD EPYC).", "r²SCAN+rVV10 single point, out of memory (60 atoms, 24 k-points, spin-polarised, cell with vacuum): 9 s on 32 vCPUs (AMD EPYC).", "Together these used 152 vCPU-hours.", "These runs were for 4 cuts of its faces together."]}}